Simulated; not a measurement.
{"material": "amorphous Ga₁₂Se₅₃S₃₅", "family": "infrared chalcogenide glasses", "design": {"base": "Se", "second": "S", "second_percent": 35, "third": "Ga", "third_percent": 12, "fourth": null, "fourth_percent": 0}, "nominal_atomic_percent": {"Ga": 12.0, "S": 35.0, "Se": 53.0}, "method": "One cell of this glass, which learned potentials quenched from the melt and DFT then relaxed. One cell's values scatter about the glass's. The melts were cooled under a load, which was chosen to bring six trial glasses near their measured densities. So fast a quench leaves more disorder than a real glass has, and the composition may really crystallise or unmix. VASP then calculated the cells in r²SCAN+rVV10 at one k-point, without spin. A cell counts as relaxed if no force is over 0.15 eV/Å. A learned potential proposes how the ions follow a strain or a field, and directions in which it slides are pinned. That can leave one cell's modulus a fifth too high. The moduli are Voigt's averages, an upper bound. Neighbours are counted within 0.4 Å of the sum of their covalent radii but not across four-membered rings, and their means are over the atoms. The mean bond length averages each kind of bond's median. The formation energy is from the elements' crystals and molecules, whose runs had their own cutoff and k-meshes, with no correction. The electrons' responses are plain r²SCAN's. The spectrum is of independent electrons on a finer mesh, with the empty bands raised by HSE06's shift. Tauc's line is fitted where α is 100,000 to 400,000 per cm. The index is at 1550 nm, from that spectrum alone. The index leaves out the defects' absorption, below the Tauc gap or under 0.25 eV in r²SCAN. A nearly gapless cell's index can be a fifth from the others'.", "check_against_measurements": {"summary": "Against measurements on chalcogenide films and glasses, this method's mean error, and its root-mean-square error in a change, were: density 3% low and 4% (32 cases, and 1 with no value); Young's modulus 14% low and 20% (32 cases); index 7% high and 11% (18 cases); dielectric constant κ 4% high and 24% (8 cases, and 2 with no value); Tauc gap 22% low and 29% (27 cases). Over amorphous materials of all sorts, they were 1% high and 2% for 50 bond lengths, and 1% high and 13% for 53 coordination numbers. Between like materials the Tauc gap did no better than predicting no change. There were too few cases to judge dielectric constant κ. No formation energy or thermal conductivity was compared.", "properties": {"density": {"bar": "met", "least_change_taken_as_resolved": "10%"}, "Young's modulus": {"bar": "missed, with an error in a change of 20%, against a bar of 13% and 44% for predicting no change", "least_change_taken_as_resolved": "22%"}, "refractive index": {"bar": "missed, with an error in a change of 11%, against a bar of 3.5% and 22% for predicting no change", "least_change_taken_as_resolved": "13%"}, "mean bond length": {"bar": "missed, with an error in a change of 2.7% among films, against a bar of 2% and 22% for predicting no change", "least_change_taken_as_resolved": "4%"}, "mean coordination number": {"bar": "missed, with an error in a change of 13% (15% among films), against a bar of 10% and 69% for predicting no change", "least_change_taken_as_resolved": "17%"}}, "failed": {"Tauc gap, between like materials": "an error in a change of 29%, against a bar of 9% and 24% for predicting no change"}}, "atoms_in_the_cell": {"Ga": 12, "S": 35, "Se": 53}, "density_g_per_cm3": 3.62, "youngs_modulus_gpa": 13.734, "mean_coordination": 2.32, "mean_bond_length_angstrom": 2.295, "formation_energy_ev_per_atom": -0.088, "bulk_modulus_gpa": 11.963, "shear_modulus_gpa": 5.248, "failures": [], "structure_from_the_learned_potential": {"cubic_cell_side_angstrom": 14.108, "positions_angstrom": {"Ga": [[4.925, 10.215, 1.217], [9.096, 0.788, 1.834], [14.099, 6.354, 4.531], [12.293, 9.809, 3.792], [6.837, 5.231, 2.282], [11.848, 13.425, 2.816], [2.214, 8.516, 3.65], [8.939, 11.255, 2.022], [8.549, 5.509, 5.713], [11.661, 2.565, 3.619], [11.383, 8.002, 6.439], [9.151, 7.515, 3.058]], "S": [[5.515, 3.836, 1.03], [13.739, 4.69, 3.034], [3.098, 12.176, 13.09], [4.748, 13.406, 8.735], [7.735, 0.984, 8.412], [12.785, 1.216, 2.196], [2.143, 4.195, 6.713], [13.395, 11.734, 2.996], [9.862, 2.477, 0.521], [4.987, 11.466, 13.387], [13.929, 8.337, 3.272], [2.132, 7.111, 11.003], [6.702, 7.525, 11.13], [8.345, 1.741, 11.809], [13.597, 11.13, 0.988], [7.838, 10.598, 0.163], [3.332, 0.87, 1.015], [6.903, 0.265, 1.578], [10.809, 10.287, 12.936], [2.73, 4.698, 13.725], [9.926, 8.17, 8.176], [11.847, 10.15, 5.894], [12.589, 10.822, 11.932], [8.174, 2.821, 13.488], [6.913, 8.039, 4.09], [10.242, 12.97, 1.214], [12.555, 3.151, 5.622], [6.792, 8.998, 0.984], [5.508, 6.968, 3.024], [9.651, 1.273, 4.07], [10.355, 6.655, 4.816], [1.323, 11.998, 9.89], [3.666, 4.716, 1.426], [12.933, 0.393, 7.634], [2.262, 6.329, 4.16]], "Se": [[1.162, 0.922, 4.021], [0.999, 7.867, 0.305], [1.62, 4.903, 8.708], [5.497, 11.821, 3.156], [7.853, 13.719, 12.559], [6.453, 10.206, 8.63], [10.586, 8.237, 12.308], [5.85, 1.506, 3.021], [0.446, 8.394, 10.111], [8.71, 6.182, 1.179], [7.754, 3.984, 4.102], [2.329, 0.384, 5.988], [6.969, 7.294, 6.19], [12.886, 4.224, 11.053], [4.023, 11.508, 4.997], [5.967, 0.367, 5.186], [9.497, 5.15, 11.216], [10.492, 9.369, 2.224], [12.841, 1.868, 10.777], [4.266, 1.714, 6.065], [2.172, 1.23, 13.253], [11.61, 4.618, 2.377], [3.542, 4.114, 9.809], [0.224, 1.342, 9.047], [10.757, 11.678, 8.304], [7.632, 2.384, 6.728], [13.327, 6.616, 6.785], [11.188, 9.55, 9.337], [2.665, 9.828, 1.708], [2.253, 13.655, 2.391], [1.925, 10.83, 11.71], [5.29, 11.719, 10.071], [11.513, 2.031, 7.186], [3.814, 5.629, 6.389], [7.715, 11.624, 4.047], [13.791, 6.293, 13.202], [7.619, 5.721, 9.998], [5.16, 4.597, 8.103], [2.322, 11.004, 8.233], [5.814, 1.044, 9.532], [8.173, 12.551, 10.618], [11.67, 6.795, 13.94], [0.113, 12.98, 14.103], [12.567, 12.958, 12.301], [10.469, 13.155, 10.043], [1.059, 8.911, 7.96], [10.603, 13.489, 4.848], [9.048, 4.147, 7.613], [11.412, 5.464, 9.755], [5.429, 8.312, 9.559], [2.827, 8.016, 12.832], [3.54, 9.297, 5.5], [1.081, 3.225, 13.838]]}}, "structure_relaxed_by_dft": {"cubic_cell_side_angstrom": 14.126, "positions_angstrom": {"Ga": [[4.945, 10.318, 1.172], [9.205, 0.863, 1.92], [0.076, 6.434, 4.461], [12.325, 9.83, 3.823], [6.884, 5.243, 2.213], [11.875, 13.379, 2.851], [2.286, 8.597, 3.57], [8.933, 11.345, 2.044], [8.633, 5.596, 5.59], [11.735, 2.447, 3.782], [11.401, 8.056, 6.413], [9.144, 7.634, 2.988]], "S": [[5.533, 3.833, 0.997], [13.762, 4.649, 3.099], [3.161, 12.196, 12.97], [4.864, 13.482, 8.575], [7.818, 1.222, 8.321], [12.814, 1.172, 2.252], [1.989, 4.217, 6.5], [13.471, 11.717, 2.978], [10.042, 2.462, 0.513], [5.064, 11.551, 13.308], [13.977, 8.388, 3.214], [2.211, 7.052, 10.967], [6.728, 7.587, 11.138], [8.298, 1.814, 11.893], [13.589, 11.089, 0.98], [7.853, 10.665, 0.172], [3.359, 0.779, 1.026], [6.958, 0.471, 1.681], [10.791, 10.274, 12.924], [2.761, 4.683, 13.67], [9.923, 8.092, 8.156], [11.92, 10.212, 5.944], [12.662, 10.67, 12.02], [8.333, 2.912, 13.586], [6.916, 8.096, 4.005], [10.268, 13.036, 1.214], [12.662, 3.063, 5.766], [6.794, 9.058, 0.968], [5.544, 6.96, 2.976], [9.715, 1.198, 4.226], [10.419, 6.756, 4.71], [1.399, 11.899, 9.818], [3.708, 4.792, 1.344], [12.873, 0.27, 7.874], [2.34, 6.396, 4.049]], "Se": [[1.185, 0.89, 4.041], [0.996, 7.886, 0.161], [1.111, 4.535, 8.487], [5.507, 11.959, 3.11], [7.589, 13.905, 12.698], [6.732, 10.261, 8.579], [10.592, 8.181, 12.401], [5.847, 1.657, 3.13], [0.51, 8.283, 10.05], [8.762, 6.222, 1.147], [7.962, 3.939, 3.971], [2.422, 0.423, 5.975], [7.017, 7.31, 6.094], [12.859, 4.234, 11.016], [4.038, 11.591, 4.931], [6.06, 0.583, 5.282], [9.647, 5.186, 11.268], [10.518, 9.475, 2.223], [12.56, 1.871, 11.003], [4.25, 1.895, 6.082], [2.185, 1.195, 13.302], [11.628, 4.532, 2.567], [2.982, 3.52, 9.535], [0.03, 1.064, 9.514], [10.526, 11.637, 8.422], [7.337, 2.853, 6.838], [13.37, 6.665, 6.712], [11.069, 9.5, 9.394], [2.671, 9.922, 1.614], [2.249, 13.617, 2.412], [2.006, 10.778, 11.657], [5.253, 11.715, 9.825], [11.57, 1.946, 7.32], [3.657, 5.638, 6.479], [7.709, 11.762, 4.055], [13.794, 6.235, 13.19], [7.519, 5.573, 10.492], [4.647, 4.913, 8.672], [2.415, 10.91, 8.169], [5.978, 1.041, 9.487], [8.002, 12.463, 10.941], [11.722, 6.858, 14.05], [0.158, 12.923, 14.112], [12.721, 12.831, 12.239], [10.269, 13.03, 10.235], [1.135, 8.836, 7.898], [10.647, 13.377, 4.901], [9.158, 4.225, 7.484], [11.441, 5.441, 9.609], [5.699, 8.299, 9.323], [2.866, 8.004, 12.795], [3.659, 9.347, 5.402], [1.124, 3.211, 13.859]]}}, "run_times": ["melt and quench on a learned NEP in LAMMPS, and an anneal on PET-MAD-S 1.6, 6 runs (100 atoms): 1,373 to 1,753 s each on 4 vCPUs (AMD EPYC).", "r²SCAN+rVV10 relaxation in VASP, 6 runs (100 atoms): 722 to 2,032 s each on 16 vCPUs (AMD EPYC, Intel Xeon).", "r²SCAN response to a field in VASP, with no result, 3 runs: 70 to 172 s each on 16 vCPUs (AMD EPYC, Intel Xeon).", "r²SCAN+rVV10 elastic constants in VASP, 6 runs (100 atoms): 941 to 2,287 s each on 16 vCPUs (AMD EPYC, Intel Xeon).", "HSE06 levels in VASP, 4 runs (100 atoms): 193 to 2,098 s each on 16 vCPUs (AMD EPYC).", "r²SCAN optical spectrum in VASP, 4 runs (100 atoms): 478 to 864 s each on 16 vCPUs (AMD EPYC, Intel Xeon).", "r²SCAN response to a field in VASP (100 atoms): 2,545 s on 16 vCPUs (Intel Xeon).", "r²SCAN+rVV10 force constants in VASP (100 atoms): 1,038 s on 16 vCPUs (AMD EPYC)."]}